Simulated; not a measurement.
{"series": "Capture at the levels of La_Al–Si_Al in α-Al₂O₃", "what_changes": "the charge", "about": "These values are gathered from the members' own records, and the series may have further members that aren't given here. A pair of members is compared in the methods that have both. The methods disagree on it if two put it in opposite orders, each by more than any stated margin, and it's otherwise too close to tell if one is within that margin. Signs are counted likewise. A percentage is null where the mean size is within the margin. Agreement between methods doesn't show that they're right.", "quantities": [{"quantity": "the level above the valence band, in eV", "methods_and_checks": ["DFT, in supercells of 120 to 224 sites, with the screened hybrid HSE06, r²SCAN with 1/ε∞ of exact exchange (DD-r²SCAN), the middle-range hybrid HISS and plain r²SCAN. Each has its own band edges and its own curves, along the line between the two charges' minima. A small v is a vacancy. HSE06's levels passed their lab check, missing 55 measured ones, mostly in Si, Ge and GaN, by 0.13 eV on average (10% of the gap), while HISS's and r²SCAN's failed it. HSE06's differences within a host missed by 0.14 eV, nearly their own mean size, its only three in oxides were about 0.4 eV too shallow, and no gate oxide or silicon nitride was checked."], "members": [{"member": "(+3/+2)", "note": "Its own record has further notes. It's outside the gap in r²SCAN.", "DD-r²SCAN": 1.12, "HISS": 0.57, "r²SCAN": -0.48}, {"member": "(+2/+1)", "note": "Its own record has further notes. It's outside the gap in r²SCAN.", "HSE06": 0.49, "DD-r²SCAN": 1.46, "HISS": 0.92, "r²SCAN": -0.06}, {"member": "(-1/-2)", "note": "-2 is never the stable charge. Its own record has further notes. In La_Al–Si_Al(-1), Si has left its site. In La_Al–Si_Al(-2), Si has left its site.", "HSE06": 7.61, "DD-r²SCAN": 8.69, "HISS": 8.37, "r²SCAN": 6.73}, {"member": "(-2/-3)", "note": "-2 is never the stable charge. Its own record has further notes. In La_Al–Si_Al(-2), Si has left its site.", "HSE06": 7.33, "DD-r²SCAN": 8.52, "HISS": 8.02, "r²SCAN": 6.67}]}, {"quantity": "the mean of the two charges' relaxation energies, in eV", "methods_and_checks": ["DFT, in supercells of 120 to 224 sites, with the screened hybrid HSE06, r²SCAN with 1/ε∞ of exact exchange (DD-r²SCAN), the middle-range hybrid HISS and plain r²SCAN. Each has its own band edges and its own curves, along the line between the two charges' minima. A small v is a vacancy. These missed their lab check: 20 in HSE06, mostly in GaN, were too large by 0.17 eV on average (53% of their mean), as an offset and not a factor, though changes within a host were good to 28%."], "members": [{"member": "(+3/+2)", "note": "Its own record has further notes. HSE06's and r²SCAN's rest on an extended curve.", "HSE06": 1.43, "DD-r²SCAN": 1.7, "HISS": 1.67, "r²SCAN": 0.58}, {"member": "(+2/+1)", "note": "Its own record has further notes. r²SCAN's rests on an extended curve.", "HSE06": 1.34, "DD-r²SCAN": 1.68, "HISS": 1.66, "r²SCAN": 0.72}, {"member": "(-1/-2)", "note": "-2 is never the stable charge. Its own record has further notes. In La_Al–Si_Al(-1), Si has left its site. In La_Al–Si_Al(-2), Si has left its site. HSE06's, DD-r²SCAN's, HISS's and r²SCAN's rest on an extended curve.", "HSE06": 2.72, "DD-r²SCAN": 2.9, "HISS": 2.91, "r²SCAN": 2.59}, {"member": "(-2/-3)", "note": "-2 is never the stable charge. Its own record has further notes. In La_Al–Si_Al(-2), Si has left its site.", "HSE06": 1.5, "DD-r²SCAN": 1.64, "HISS": 1.65, "r²SCAN": 1.46}], "agreement": {"margin": 0.03, "all methods": {"on_each_member's_sign": {"agree": 4, "disagree": 0}}, "DD-r²SCAN against HSE06": {"on_each_member's_sign": {"agree": 4, "disagree": 0}, "mean_difference": 0.232, "mean_absolute_difference_as_percent_of_the_mean_size": 13.3, "mean_absolute_difference_in_changes_between_members_as_percent_of_their_mean_size": 16.4}, "HISS against HSE06": {"on_each_member's_sign": {"agree": 4, "disagree": 0}, "on_each_pair's_order": {"disagree": 0}, "mean_difference": 0.225, "mean_absolute_difference_as_percent_of_the_mean_size": 12.9, "mean_absolute_difference_in_changes_between_members_as_percent_of_their_mean_size": 13.3}, "r²SCAN against HSE06": {"on_each_member's_sign": {"agree": 4, "disagree": 0}, "on_each_pair's_order": {"agree": 5}, "mean_difference": -0.41, "mean_absolute_difference_as_percent_of_the_mean_size": 23.5, "mean_absolute_difference_in_changes_between_members_as_percent_of_their_mean_size": 69.4}}}, {"quantity": "the classical barrier to capturing an electron, in eV, where the level is in the gap and the curves give one under 2.5", "methods_and_checks": ["DFT, in supercells of 120 to 224 sites, with the screened hybrid HSE06, r²SCAN with 1/ε∞ of exact exchange (DD-r²SCAN), the middle-range hybrid HISS and plain r²SCAN. Each has its own band edges and its own curves, along the line between the two charges' minima. A small v is a vacancy. These missed their lab check: half of 16 in HSE06 were 0.12 to 2.3 eV where the measured activation energy is under 0.09, so a high one doesn't show that the real capture is slow."], "members": [{"member": "(+3/+2)", "note": "Its own record has further notes. HSE06's is over 2.5."}, {"member": "(+2/+1)", "note": "Its own record has further notes. HSE06's is over 2.5."}, {"member": "(-1/-2)", "note": "-2 is never the stable charge. Its own record has further notes. In La_Al–Si_Al(-1), Si has left its site. In La_Al–Si_Al(-2), Si has left its site. HSE06's and r²SCAN's rest on an extended curve."}, {"member": "(-2/-3)", "note": "-2 is never the stable charge. Its own record has further notes. In La_Al–Si_Al(-2), Si has left its site.", "DD-r²SCAN": 0.0, "HISS": 0.02}]}, {"quantity": "the classical barrier to capturing a hole, in eV, where the level is in the gap and the curves give one under 2.5", "methods_and_checks": ["DFT, in supercells of 120 to 224 sites, with the screened hybrid HSE06, r²SCAN with 1/ε∞ of exact exchange (DD-r²SCAN), the middle-range hybrid HISS and plain r²SCAN. Each has its own band edges and its own curves, along the line between the two charges' minima. A small v is a vacancy. These missed their lab check: half of 16 in HSE06 were 0.12 to 2.3 eV where the measured activation energy is under 0.09, so a high one doesn't show that the real capture is slow."], "members": [{"member": "(+3/+2)", "note": "Its own record has further notes. HSE06's and DD-r²SCAN's rest on an extended curve.", "DD-r²SCAN": 0.05}, {"member": "(+2/+1)", "note": "Its own record has further notes. HSE06's, DD-r²SCAN's and HISS's rest on an extended curve.", "DD-r²SCAN": 0.0, "HISS": 0.07}, {"member": "(-1/-2)", "note": "-2 is never the stable charge. Its own record has further notes. In La_Al–Si_Al(-1), Si has left its site. In La_Al–Si_Al(-2), Si has left its site. HSE06's is over 2.5."}, {"member": "(-2/-3)", "note": "-2 is never the stable charge. Its own record has further notes. In La_Al–Si_Al(-2), Si has left its site. HSE06's is over 2.5."}]}]}